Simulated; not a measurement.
{"formula": "Nd2Ni2Cd", "space_group": "P4/mbm", "property": "optical response and colour of a metal", "method": {"name": "r²SCAN", "program": "our DFT code", "known_error": "In our tests on 21 metals, its reflectance near 633 nm missed the measured one by 4 percentage points in the median, but by 19 to 28 in copper, TiN and AuAl₂, and in an earlier test by 38 in VN."}, "notes": ["The spectrum is that of independent particles, without local fields or spin–orbit coupling. The free electrons' damping isn't calculated, but taken as 0.1 eV. The transitions between bands are smeared by 0.1 eV, and their lifetimes, which would smooth peaks and dips, are left out.", "A reflectance is a flat surface's at normal incidence, and the colour is that of its mirror reflection in daylight. They and ε are means over polarisations. The film is free-standing and has that mean ε, and the sunlight is AM1.5G. The sphere is far smaller than the wavelength, and a value for a range is a mean over photon energy.", "The 4f electrons of Nd are held in the core, so every transition from or to them is missing.", "The lowest plasmon is taken as the first energy at which ε₁ rises through zero with an ε₂ under 2, or under 5 if that zero is sharp. The strongest peak of energy loss can lie far higher. Over 8 eV ε₁ often grazes zero, so the plasmon can be many eV wide, and another zero could have counted. Its energy hasn't been tested against measurement.", "The remaining notes are on the crystal's structure and ground state.", "A real form can lie above another if it is made at high pressure or temperature. DFT can also misrank two forms, as r²SCAN puts rutile above anatase, and hcp Co above bcc.", "Nd is calculated as trivalent, with its 4f electrons held in the core, so their moment and levels are left out. Its PAW file is pslibrary's, regenerated with an added f projector that was set by agreement with VASP."], "structure": {"cell": {"a": 7.492, "c": 3.805}, "sites": [["Nd", "4g", 0.1785, 0.6785, 0], ["Ni", "4h", 0.3856, 0.8856, 0.5], ["Cd", "2b", 0, 0, 0.5]], "relaxed_in": "r²SCAN", "starting_structure": "a measured one from the Crystallography Open Database"}, "values": {"unscreened_plasma_energy_of_free_electrons_eV": 3.47, "least_unscreened_plasma_energy_over_polarisations_eV": 3.32, "polarisation_of_plasmon_and_onset": "along c", "lowest_plasmon_eV": 9.43, "interband_onset_eV": null, "reflectance_percent": {"450 nm": 58, "550 nm": 62, "633 nm": 60, "650 nm": 60}, "permittivity_at_633_nm": {"ε1": -5.0, "ε2": 22}, "interband_ε2": {"0.5 eV": 96, "0.75 eV": 59, "1 eV": 45, "1.25 eV": 30, "1.5 eV": 27, "2 eV": 21, "3 eV": 11, "5 eV": 5.6}, "plasmonic_quality_−ε1/ε2_at_633_nm": 0.23, "colour_CIELAB": {"L*": 82, "a*": -1, "b*": 2, "C*": 2}, "sunlight_absorbed_by_an_opaque_piece_percent": 36, "daylight_through_a_10_nm_film_percent": 22, "width_of_hyperbolic_range_eV": 0.0, "absorption_of_a_small_sphere_in_water_um2_per_um3": {"400 to 700 nm": 17, "700 to 1350 nm": 4.7}, "mean_interband_ε2_from_800_to_2500_nm": 48}, "ground_state": {"method": "r²SCAN", "program": "our DFT code", "energy_above_hull_meV_per_atom": 21, "magnetic_order_without_4f_moments": "none"}, "notes_on_the_results": {"notes": ["The free electrons' plasma energy is 3.47 eV (3.3 across c and 3.7 along c). The plasmon is given for light polarised along c, where the crystal conducts best. That polarisation's ε₁ first rises through zero at 0.90 eV, but with an ε₂ of 37 that is too damped to count as a plasmon. The lowest zero that is sharp, or has little loss, is the plasmon at 9.43 eV.", "For light polarised along c, the ε₂ of the transitions between bands is already over 1 at 0.3 eV, the lowest energy that is looked at, so no onset is given. A clear window, in which it stays under 1 just above the plasmon, is looked for only where the plasmon lies under 5 eV.", "At 633 nm, depending on the polarisation, it reflects 62% across c and 56% along c, a contrast of 6 points.", "The absorption of a small sphere of it in water has no strong, clear peak between 0.5 and 5 eV, but rises to 84 μm² per μm³ by 5 eV. The sphere's plasmon needs ε₁ near −3.5 and a small ε₂.", "From 0.91 eV to 1.05 eV, ε₁ is negative for one polarisation and positive for another, and that is the widest of several such stretches. But to count as hyperbolic it has to be larger in size than ε₂ in both, and no such range is 0.05 eV wide. Within that stretch it comes nearest at 0.96 eV, where ε is −28 + 57i across c and 1.7 + 39i along c.", "The remaining notes are on the crystal's structure and ground state.", "The crystal lies 21 meV per atom above another structure of this formula, one built by analogy with a form of La₂Ni₂Cd, in space group Cmmm."]}, "run_times": {"this_property": ["Our DFT code, r²SCAN single point with independent-particle optics (10 atoms, 256 k-points, 101 empty bands): 29 min on 4 vCPUs (AMD EPYC)."]}}